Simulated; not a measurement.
{"formula": "NiTeO2", "space_group": "R-3m", "property": "magnetic ground state among collinear orders", "method": {"name": "r²SCAN+U (U = 2.4 eV on Ni)", "program": "dft", "known_error": "On oxides and halides with a U in our tests, it told rightly whether a magnet has a net moment or is an antiferromagnet in 158 of 184, missed measured ordered moments by 0.3 μB on average, and gave an order to 10 of 11 that really have none. Its competing phases and elements may have used any of our builds. Put on one zero, their energies agreed within 0.13 meV per atom in nine of ten, but about one magnetic run in fifty ended in another state."}, "notes": ["The moments are spins alone, and a site's is that within a sphere whose radius is about 0.4 of its atom's shortest bond.", "The values with spin–orbit coupling rest on a further run, with no atom moved and the spins started along c. All the others leave it out."], "caution": "Some of these results are doubtful; see the notes after them.", "structure": {"cell": {"a": 3.156, "c": 18.549}, "sites": [["Ni", "3a", 0, 0, 0], ["Te", "3b", 0, 0, 0.5], ["O", "6c", 0, 0, 0.3892]], "relaxed_in": "r²SCAN+U (U = 2.4 eV on Ni)", "starting_structure": "a calculated one from the Alexandria database"}, "values": {"magnetic_order": "antiferromagnetic", "kind_of_order_is_decided_in_this_method": false, "net_moment_μB_per_formula_unit": 0.0, "site_moments_μB": {"Ni": [1.69, -1.69], "O": [0.07, -0.07]}, "with_spin_orbit": {"sizes_of_spin_moments_μB": {"Ni": 1.68}}, "without_it_on_the_same_k_points": {"sizes_of_spin_moments_μB": {"Ni": 1.68}}, "list_of_orders": [{"order": "the ground state's order (spins opposed in none of the Ni–Ni pairs at 3.16 Å, none at 5.47 Å and all at 6.45 Å)", "energy_meV_per_magnetic_atom": -0.9}, {"order": "parallel spins", "energy_meV_per_magnetic_atom": 0}, {"order": "spins opposed in 1/3 of the Ni–Ni pairs at 3.16 Å, 2/3 at 5.47 Å and 1/6 at 6.45 Å", "energy_meV_per_magnetic_atom": 0.9}, {"order": "spins opposed in 2/3 of the Ni–Ni pairs at 3.16 Å, 2/3 at 5.47 Å and 1/3 at 6.45 Å", "energy_meV_per_magnetic_atom": 1.4}]}, "ground_state": {"method": "r²SCAN+U", "program": "dft", "energy_above_hull_meV_per_atom": 202}, "notes_on_the_results": {"notes": ["By their coarse meshes of k-points, the list's energies can be several meV off.", "The magnetic order is undecided, since the lowest states are too close to rank with confidence. One of them has a net moment of 1.9 μB per formula unit, and the values are for another. Spins are parallel out to 6.31 Å, and opposed in all of the Ni–Ni pairs at 6.45 Å and in all at 7.18 Å. The spins form alternating (001) layers, 6.2 Å apart.", "This is the lowest state found from eight collinear starts. The list's distances and energies, per Ni, are from rougher runs with fewer k-points, on the structure relaxed from parallel spins. With the full k-points, and relaxed only where that promised a gain, this state lies 1.9 meV per Ni below parallel spins. Relaxing this order promised next to no gain, so its structure is the one to which the parallel start relaxed. The list leaves out further states, from +2.7 up.", "The electrons with a U may settle in several states, and this is the lowest that a search found in this cell.", "The crystal comes out as a metal with its U, which suits insulators: a U favours moments, and an order of charges or orbitals that would open a gap can be missed."]}}